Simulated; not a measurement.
{"formula": "Ni2PdPt8", "space_group": "C2/m", "property": "electric field gradients and quadrupole couplings", "method": {"name": "r²SCAN", "program": "our DFT code", "known_error": "These runs use our DFT code's usual PAW data, as the ground state did."}, "notes": ["The gradients are for atoms at rest. Vzz is the tensor's principal value of largest size. A coupling is the size of eQVzz/h, for the isotope's tabulated quadrupole moment Q (Stone, IAEA, INDC(NDS)-0833, 2021). A site's number counts its element's sites in the structure's order.", "Spin–orbit coupling is left out, which can move the gradients at and beside Pt. In our tests it moved some heavy elements' by next to nothing, and Bi's in Bi₂Se₃ by over half.", "The gradients are those of the magnetic state, whose order, uneven filling of the orbitals or slight distortion can give a site a gradient or an asymmetry that the structure's symmetry forbids. Where it makes a site's atoms differ, the largest is given. An NQR line leaves out the hyperfine field of that order, which would split it.", "The remaining notes are on the crystal's structure and ground state.", "r²SCAN can give a metal moments that are too large, or that the real one lacks, and can choose the wrong order."], "caution": "Some of these results are doubtful; see the notes after them.", "structure": {"cell": {"a": 13.977, "b": 3.865, "c": 6.169, "beta": 105.97}, "sites": [["Ni", "4i", 0.2724, 0, 0.3618], ["Pd", "2a", 0, 0, 0], ["Pt", "4i", 0.0981, 0, 0.4608], ["Pt", "4i", 0.1831, 0, 0.9188], ["Pt", "4i", 0.3559, 0, 0.7967], ["Pt", "4i", 0.4518, 0, 0.2731]], "relaxed_in": "r²SCAN", "starting_structure": "a calculated one from the Alexandria database"}, "values": {"sites": {"Ni": {"Vzz_1e21_V_per_m2": 4.33, "asymmetry": 0.36, "isotope": "61Ni", "quadrupole_coupling_size_MHz": 17.0, "highest_NQR_line_MHz": 8.66}, "Pd": {"Vzz_1e21_V_per_m2": 1.82, "asymmetry": 0.49, "isotope": "105Pd", "quadrupole_coupling_size_MHz": 29.0, "highest_NQR_line_MHz": 8.35}, "Pt1": {"Vzz_1e21_V_per_m2": 1.53, "asymmetry": 0.86, "Vzz_axis": "at 18° to its shortest bond (to Ni)"}, "Pt2": {"Vzz_1e21_V_per_m2": 1.67, "asymmetry": 0.89, "Vzz_axis": "along b"}, "Pt3": {"Vzz_1e21_V_per_m2": 1.38, "asymmetry": 0.55, "Vzz_axis": "along b"}, "Pt4": {"Vzz_1e21_V_per_m2": 1.02, "asymmetry": 0.92, "Vzz_axis": "towards a neighbouring Pt"}}}, "ground_state": {"method": "r²SCAN", "program": "our DFT code", "energy_above_hull_meV_per_atom": 10, "magnetic_order": "ferromagnetic"}, "notes_on_the_results": {"notes": ["At Pt1, a coarser mesh of k-points changes the gradient by 5%.", "At Pt2, a coarser mesh of k-points changes the gradient by 8%.", "At Pt3, a coarser mesh of k-points changes the gradient by 6%.", "At Pt4, a coarser mesh of k-points changes the gradient by 7%.", "By Löwdin's projections in our DFT code, Pt1's d orbitals hold 8.98 electrons, and dxy + dx²−y² − (dxz + dyz)/2 − dz² is −0.08, with z along the axis of Vzz; Pt2's d orbitals hold 8.95 electrons, and dxy + dx²−y² − (dxz + dyz)/2 − dz² is +0.03, with z along the axis of Vzz; Pt3's d orbitals hold 8.98 electrons, and dxy + dx²−y² − (dxz + dyz)/2 − dz² is +0.03, with z along the axis of Vzz. These counts move charge from anions to cations, so they compare only between sites with like neighbours, and to about 0.03 electron. A positive imbalance makes Vzz more positive, but uneven p orbitals, which aren't counted, often outweigh it.", "The gradient at Pd, Pt1, Pt2, Pt3 and Pt4 is what is left of large parts that cancel. In our repeats of gradients over 0.3 × 10²¹ V/m² that passed our other checks, our DFT code's and VASP's sizes differed by over a quarter at 3 of 36 sites of Pd.", "The gradient at Ni is less sure than the known error says. In our repeats of gradients over 0.3 × 10²¹ V/m² that passed our other checks, our DFT code's and VASP's sizes differed by over a quarter at 17 of 48 sites of Ni, against 4% of the sites of most other elements.", "At Ni and Pd, a coarser mesh of k-points may change the gradient by up to a quarter, or by 0.04 × 10²¹ V/m² where it is small.", "We haven't compared a gradient at Pt1, Pt2, Pt3 and Pt4 with measurement, so the known error doesn't cover it.", "Where the asymmetry is near 1, Vzz's sign and axis say little."]}, "run_times": {"this_property": ["Our DFT code, r²SCAN single point with electric field gradients (11 atoms, 1,280 k-points, spin-polarised): 3.5 min on 16 vCPUs (Intel Xeon).", "Our DFT code, r²SCAN single point with electric field gradients on a coarser k-mesh as a check (11 atoms, 600 k-points, spin-polarised): 67 s on 16 vCPUs (Intel Xeon).", "Our DFT code, r²SCAN single point (11 atoms, 640 k-points, spin-polarised): 1.8 min on 16 vCPUs (AMD EPYC).", "Together these used 1.7 vCPU-hours."]}}